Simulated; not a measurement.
{"formula": "Mg3Au2Ga2", "space_group": "Cmmm", "property": "relaxed structure and formation energy", "method": {"name": "r²SCAN", "program": "dft", "known_error": "On alloys and other crystals with few anions or none in our tests, it missed measured formation enthalpies by 0.05 eV per atom and volumes by 1.5% on average. Its competing phases and elements may have used any of our builds. Put on one zero, their energies agreed within 0.13 meV per atom in nine of ten, but about one magnetic run in fifty ended in another state."}, "notes": ["A learned potential took the relaxation's first steps, and DFT finished it. No distortion of lower symmetry was looked for, except any that an order of spins or orbitals brings, so the crystal may be unstable against one.", "The values with spin–orbit coupling rest on a further run, with no atom moved. All the others leave it out.", "The hull is built from a list of measured and predicted phases of these elements, in the same method. Most of those were relaxed by a learned potential and then loosely by DFT, which in a few left the potential's cell as it was.", "In our tests the cohesive energies of 22 transition metals missed by 0.4 eV per atom on average, and a compound carries its elements' errors in proportion.", "The states at the Fermi level are averaged over about 0.1 eV.", "A label such as Mg1 counts that element's sites, in the structure's order.", "The formation energy is relative to hcp Mg, fcc Au and α-Ga.", "Our list of phases has no other structure of this formula, so none was compared."], "caution": "Some of these results are doubtful; see the notes after them.", "structure": {"cell": {"a": 3.969, "b": 20.03, "c": 3.145}, "sites": [["Mg", "2a", 0, 0, 0], ["Mg", "4i", 0, 0.147, 0], ["Au", "4j", 0, 0.4245, 0.5], ["Ga", "4j", 0, 0.2871, 0.5]], "relaxed_in": "r²SCAN", "before_relaxation": {"source": "a calculated one from the Alexandria database", "space_group": "Cmmm", "cell": {"a": 3.998, "b": 19.807, "c": 3.273}, "sites": [["Mg", "2a", 0, 0, 0], ["Mg", "4i", 0, 0.1484, 0], ["Au", "4j", 0, 0.4249, 0.5], ["Ga", "4j", 0, 0.2877, 0.5]]}}, "values": {"formation_energy_eV_per_atom": -0.334, "energy_above_hull_meV_per_atom": 90, "cohesive_energy_eV_per_atom": 2.86, "band_gap_eV": 0.0, "states_at_fermi_level_per_eV_per_atom": 0.3, "unenhanced_sommerfeld_coefficient_mJ_per_K2_per_mol_of_atoms": 0.7, "density_g_per_cm3": 8.05, "volume_Å3_per_atom": 17.86, "magnetic_order": "none", "formation_energy_with_spin_orbit_eV_per_atom": -0.339, "band_gap_with_spin_orbit_eV": 0.0, "states_at_fermi_level_with_spin_orbit_per_eV_per_atom": 0.3, "dimensions_of_bonding": 3, "is_polar": false, "nearest_neighbours_Å": {"Ga–Ga": 2.48, "Au–Ga": 2.75, "Mg–Ga": 2.86, "Mg–Mg": 2.94}, "neighbours": {"Mg1": "4 Mg (2 at 2.94 and 2 at 3.15 Å) and 8 Au at 2.95 Å [cuboctahedron]", "Mg2": "6 Ga (4 at 2.86 and 2 at 3.22 Å), 4 Au at 2.91 Å and 3 Mg (1 at 2.94 and 2 at 3.15 Å)", "Au": "1 Ga at 2.75 Å, 8 Mg (4 at 2.91 and 4 at 2.95 Å) and 3 Au (1 at 3.03 and 2 at 3.15 Å) [cuboctahedron]", "Ga": "4 Ga (2 at 2.48 and 2 at 3.15 Å), 1 Au at 2.75 Å and 6 Mg (4 at 2.86 and 2 at 3.22 Å)"}, "lowest_mixture_of_other_formulas": [{"formula": "MgAuGa", "space_group": "P-62m", "share_of_atoms": 0.49, "formation_energy_eV_per_atom": -0.447, "structure_is_from": "the Materials Project"}, {"formula": "Mg5Au3", "space_group": "I4/mcm", "share_of_atoms": 0.327, "formation_energy_eV_per_atom": -0.542, "structure_is_from": "Alexandria"}, {"formula": "MgGa2", "space_group": "P6_3/mmc", "share_of_atoms": 0.184, "formation_energy_eV_per_atom": -0.149, "structure_is_from": "the Materials Project"}], "energy_above_that_mixture_meV_per_atom": 90}, "notes_on_the_results": {"notes": ["In a separate calculation of its elastic constants at 0 K, a strain lowered the structure's energy, so it came out mechanically unstable. These values are for it undistorted.", "No moments survive from a start with parallel spins."]}, "run_times": {"relaxation_and_ground_state": ["The learned potential PET-MAD, first guess at the structure, which DFT may not use (7 atoms): 17 s on 4 vCPUs (AMD EPYC).", "r²SCAN single point, 4 runs (7 atoms): from 6 s (80 k-points, spin-polarised) to 13 s (720 k-points) on 4 vCPUs, summing to 39 s.", "r²SCAN relaxation (7 atoms, 288 k-points, 10 steps): 29 s on 4 vCPUs (AMD EPYC).", "r²SCAN relaxation (7 atoms, 720 k-points, 9 steps): 16 s on 16 vCPUs (AMD EPYC).", "r²SCAN single point with band energies (7 atoms, 336 k-points, bands at 322 k-points): 9 s on 16 vCPUs (AMD EPYC).", "r²SCAN single point with density of states (7 atoms, 140 k-points, 1,120-point k-mesh for the density of states): 14 s on 4 vCPUs (AMD EPYC).", "r²SCAN+SOC single point with density of states (7 atoms, 140 k-points, 1,120-point k-mesh for the density of states): 17 s on 16 vCPUs (AMD EPYC).", "Together these used 18 vCPU-minutes."]}}